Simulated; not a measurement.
{"formula": "Fe2Ge3", "space_group": "Pcca", "property": "relaxed structure and formation energy", "method": {"name": "r²SCAN", "program": "dft", "known_error": "On alloys and other crystals with few anions or none in our tests, it missed measured formation enthalpies by 0.05 eV per atom and volumes by 1.5% on average. Its competing phases and elements may have used any of our builds. Put on one zero, their energies agreed within 0.13 meV per atom in nine of ten, but about one magnetic run in fifty ended in another state."}, "notes": ["A learned potential took the relaxation's first steps, and DFT finished it. No distortion of lower symmetry was looked for, except any that an order of spins or orbitals brings, so the crystal may be unstable against one.", "The hull is built from a list of measured and predicted phases of these elements, in the same method. Most of those were relaxed by a learned potential and then loosely by DFT, which in a few left the potential's cell as it was.", "In our tests the cohesive energies of 22 transition metals missed by 0.4 eV per atom on average, and a compound carries its elements' errors in proportion.", "A label such as Fe1 counts that element's sites, in the structure's order.", "The formation energy is relative to ferromagnetic bcc Fe and diamond Ge.", "r²SCAN puts the magnetic metals Cr, Fe and Co too low in energy beside many of their compounds, so one that has been made can seem unstable, most of all where that element is among its competing phases. In our tests, the formation energies of CoSb, Co₂P, Zr₂Co, HfCo₂, FeGe, FeSi and Cr₃Si lay about 0.1 to 0.2 eV per atom above measured ones, but those of Pt's alloys with Cr or Fe (CrPt₃, FePt, FePt₃ and Fe₃Pt) lay about as far below.", "In an intermetallic compound, boride, carbide or silicide of a transition metal, the gap in r²SCAN can be too wide as well as too narrow.", "r²SCAN can choose the wrong magnetic order, or give one to a crystal that really has none."], "structure": {"cell": {"a": 5.563, "b": 5.574, "c": 9.03}, "sites": [["Fe", "4d", 0.25, 0, 0.0634], ["Fe", "4e", 0.25, 0.5, 0.1882], ["Ge", "4c", 0, 0.1533, 0.25], ["Ge", "8f", 0.0847, 0.3037, 0.9188]], "relaxed_in": "r²SCAN", "before_relaxation": {"source": "a guess, made by putting other elements into another crystal's structure, and relaxing or resizing it with learned potentials", "space_group": "Pcca", "cell": {"a": 5.459, "b": 5.474, "c": 8.865}, "sites": [["Fe", "4d", 0.25, 0, 0.0642], ["Fe", "4e", 0.25, 0.5, 0.1889], ["Ge", "4c", 0, 0.1553, 0.25], ["Ge", "8f", 0.0843, 0.3023, 0.9186]]}}, "values": {"formation_energy_eV_per_atom": 0.103, "energy_above_hull_meV_per_atom": 144, "cohesive_energy_eV_per_atom": 4.09, "band_gap_eV": 0.46, "gap_is_direct": false, "least_direct_gap_eV": 0.6, "density_g_per_cm3": 7.82, "volume_Å3_per_atom": 14.0, "magnetic_order": "antiferromagnetic", "kind_of_order_is_decided_in_this_method": true, "net_moment_μB_per_formula_unit": 0.0, "dimensions_of_bonding": 3, "is_polar": false, "nearest_neighbours_Å": {"Fe–Ge": 2.33}, "neighbours": {"Fe1": "6 Ge (2 at 2.33, 2 at 2.35 and 2 at 2.52 Å)", "Fe2": "8 Ge at 2.37 to 2.82 Å", "Ge1": "4 Fe (2 at 2.35 and 2 at 2.45 Å)", "Ge2": "5 Fe at 2.33 to 2.82 Å and 3 Ge (1 at 2.80, 1 at 2.86 and 1 at 2.89 Å)"}, "shortest_distances_of_other_pairs_Å": {"Fe–Fe": 3.0}, "lowest_mixture_of_other_formulas": [{"formula": "Fe3Ge", "space_group": "Pm-3m", "share_of_atoms": 0.533, "formation_energy_eV_per_atom": -0.075, "structure_is_from": "the Materials Project"}, {"formula": "Ge", "share_of_atoms": 0.467}], "energy_above_that_mixture_meV_per_atom": 144}, "notes_on_the_results": {"notes": ["Another structure of this formula, one built by analogy with a form of Ru₂Ge₃, in space group P-4c2, is level with the crystal, and has nearly the same volume.", "The relaxed crystal is itself among the listed phases, one built by analogy with a form of Ru₂Ge₃.", "The band gap is indirect, from the zone-boundary point k = (0.5, 0.5, 0) to a point near k = (0.3, 0.29, 0). The least direct gap lies at a point near k = (0.32, 0.31, 0.24). Here k is in the reciprocal axes of the conventional cell."]}, "run_times": {"relaxation_and_ground_state": ["The learned potential PET-OMat, first guess at the structure, which DFT may not use (20 atoms): 10 s on 4 vCPUs (AMD EPYC).", "r²SCAN single point, 10 runs (20 atoms): from 12 s (64 k-points, light settings) to 1.9 min (64 k-points, spin-polarised, light settings) on 4 vCPUs, summing to 9.3 min.", "r²SCAN single point, 30 runs: from 12 s (20 atoms, 192 k-points) to 61 s (40 atoms, 32 k-points, spin-polarised, light settings) on 16 vCPUs, summing to 13 min.", "r²SCAN relaxation, 5 runs (20 atoms): from 12 s (64 k-points, 5 steps) to 2.2 min (120 k-points, spin-polarised, 12 steps) on 16 vCPUs (AMD EPYC), summing to 4.2 min.", "r²SCAN single point (20 atoms, 64 k-points, spin-polarised, light settings): 18 min on 4 vCPUs (Intel Xeon).", "r²SCAN single point, 26 runs (20 atoms, spin-polarised, light settings): from 40 s to 5.4 min (both of those: 64 k-points) on 16 vCPUs (AMD EPYC), summing to 1.7 h.", "r²SCAN single point (20 atoms, 150 k-points, spin-polarised, light settings): 99 s on 32 vCPUs (AMD EPYC).", "r²SCAN single point, with its SCF unconverged (20 atoms, 64 k-points, spin-polarised, light settings): 14 min on 4 vCPUs (Intel Xeon).", "r²SCAN single point with band energies, 3 runs (20 atoms, 150 k-points, spin-polarised): from 32 s (bands at 30 k-points) to 72 s (bands at 75 k-points) on 16 vCPUs (AMD EPYC), summing to 2.7 min.", "Together these used 36 vCPU-hours."]}}